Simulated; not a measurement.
{"film": "amorphous Ga–Zn oxide (Ga:Zn = 5:1)", "defect": "one H in an oxygen vacancy", "method": "Plane-wave PAW DFT in VASP 6.6.1, with the potentials In_d, Ga_d_GW, Zn, O and H, at 450 eV, in a periodic amorphous cell of about 72 metal atoms, made self-consistent at the one k-point (¼, ¼, ¼). Each run begins with a rough one in PBEsol, which in a charged cell gives a BRMIX warning, as it starts from neutral atoms. Every run is a single point at a structure that r²SCAN relaxed in our DFT code, in a cell that a learned potential had quenched. A defect's structure is a minimum from a search about one site. It needn't be the lowest there, nor its charge the stable one. The cell has one defect for about 100 O, and a uniform background cancels any charge. Its O are matched to the perfect film's by the least movement, which also names any vacant site, and a distance from the defect is from the nearest of that site and its H. r²SCAN and LAK are meta-GGAs, and HSE06 is a screened hybrid. A quadrupole coupling, as NMR sees it, is C_Q = eQV_zz/h, where V_zz is the largest principal value in size of the electric field gradient at the nucleus, with the atoms at rest and no spin. η is that tensor's asymmetry, from 0 to 1, and near 1 the sign of C_Q means little. Q is 2.85783 for ²H, −25.58 for ¹⁷O, 772 for ¹¹⁵In, 107 for ⁷¹Ga and 122 for ⁶⁷Zn, in mb (Pyykkö, Mol. Phys. 116, 1328, 2018), the last good to 8%. The cores are frozen, so their polarisation is left out. The atoms described are any H, any hydroxyl's O, the nearest metal to any H on metal and, where electrons are trapped, the nearby metal or pair of metals whose spheres gain most s electrons in r²SCAN. Beside an H, those must also match the metals that hold the electrons in our DFT code. If that leaves no O or no metal, the most changed one is added, which is that within 4 Å whose 1s level the defect moves most, up or down. In, Ga and Zn count as bonded to O within 2.65, 2.35 and 2.5 Å, and to H within 2.45, 2.2 and 2.25, and H to O within 1.3.", "film's_making": "The film is modelled by 8 cubic, periodic and stoichiometric cells of 174 atoms, with no surface and no hydrogen of their own. A learned potential cooled each from a melt, at 10 K/ps from 1,900 to 700 K, at no pressure. r²SCAN relaxed the cells to zero pressure, though a cube keeps a shear stress of about 1 GPa, and aged them: it put a vacancy (neutral, and +2) or a proton at each O, or a hydride beside each metal atom, relaxed, undid that and relaxed again, and kept any form that was over 0.04 eV lower with no O–O or metal–metal bond. A wider search can still find lower ones. A sputtered or ALD film isn't made so, and its structure may differ.", "known_errors": "Against PySCF's r²SCAN with all electrons in 11 small molecules, the gradients at In, Ga and Zn were on average 10 to 12% too small with the usual potentials, and 2 to 4% with semicore ones, which free the next s and p shells. With either they were about 4% too small at O, and 3% too large at H. In four cells of amorphous InGaZnO₄, semicore potentials raised In's by 10%, Ga's by 9% and Zn's by 4%. No value here is corrected for that. In five defects' cells with the usual potentials, a cutoff of 600 eV or four k-points moved an element's in r²SCAN by under 1% on average. No larger cell was tried, and no second code has repeated a film.", "lab_check": "Against seven measured couplings of Zn, Ga and O in crystalline oxides and hydroxides, r²SCAN's median miss was 20%, which misses our bar of 15%, LAK's 20% and HSE06's 18%. r²SCAN's were 20 to 26% too small at three Ga, 43% at the one Zn, and up to 17% too large at three O. With semicore potentials, which we tried afterwards, its median miss was 18%. We found none at In or H, or in a film.", "series": "Quadrupole couplings: single H atoms in oxygen vacancies in amorphous Ga–Zn oxide (Ga:Zn = 5:1)", "cell": {"name": "cell 2, site 108", "atoms_with_no_defect": "Ga60 Zn12 O102", "side_Å": 12.89, "film's_density_g/cm³": 5.2}, "charge": "+1", "hydrogen_is": "H on metal", "metals_about_the_vacant_site_in_the_perfect_film": "Ga3", "atoms_within_4_Å_of_the_defect_or_described_below,_by_their_numbers_in_this_cell,_xyz_in_Å": "the vacant site: 0.26 -1.26 0.32; H 173: 0.00 0.00 0.00; Ga 47: -1.37 -0.85 0.06; Ga 8: 1.63 -0.21 -0.33; O 157: 2.07 -1.46 0.89; Ga 20: 0.98 -1.77 2.34; O 125: -1.34 -2.48 -0.59; O 85: 2.14 1.36 0.44; O 74: -2.48 0.39 -0.77; O 88: -2.17 -0.49 1.67; O 82: -0.79 2.72 -0.02; O 117: -0.76 -2.54 2.64; O 153: 1.90 -0.43 -2.09; Ga 4: -1.76 2.05 -1.40; O 119: 1.17 -0.08 3.07; Zn 71: 1.07 2.97 0.27; O 104: 1.58 -3.36 -1.75; O 127: -0.64 1.64 -2.76; Ga 51: 2.38 1.15 2.28; Ga 27: 1.39 -2.06 -2.92; Ga 41: -1.63 -2.61 -2.36; O 123: 1.63 -3.33 3.07; O 137: -0.38 -1.67 -3.35; Ga 23: -3.53 0.77 1.25; Ga 35: -2.42 -1.72 3.07; O 107: 0.73 -5.04 1.34; Zn 61: -0.35 0.11 -3.96; Ga 15: -0.36 -4.40 2.72", "nuclei": [{"nucleus": "²H of atom 173", "is": "an H on metal", "neighbours_(and_how_many_O_each_metal_has)": "Ga at 1.62 Å (3 O), Ga at 1.67 Å (3 O); nearest O at 2.57 and 2.63 Å", "C_Q_MHz": {"r²SCAN": 0.106, "LAK": 0.11, "HSE06": 0.109}, "η": {"r²SCAN": 0.11, "LAK": 0.11, "HSE06": 0.11}}, {"nucleus": "¹⁷O of atom 125", "is": "the most changed O within 4 Å", "neighbours_(and_how_many_O_each_metal_has)": "Ga at 1.76 Å (3 O), Ga at 1.79 Å (4 O)", "from_the_defect_Å": 2.21, "in_the_perfect_film": "Ga at 1.83 Å (4 O), Ga at 1.87 Å (4 O), Ga at 1.95 Å (5 O)", "moved_from_there_Å": 1.43, "in_the_perfect_film_in_r²SCAN": {"C_Q_MHz": 4.41, "η": 0.48}, "C_Q_MHz": {"r²SCAN": -5.18, "LAK": -4.87, "HSE06": -5.38}, "η": {"r²SCAN": 0.94, "LAK": 0.92, "HSE06": 0.95}}, {"nucleus": "⁷¹Ga of atom 47", "is": "the nearest metal to an H on metal", "neighbours": "O at 1.76, 1.84 and 1.86 Å; H at 1.62 Å; nearest metal Ga at 2.95 Å", "from_the_defect_Å": 1.62, "in_the_perfect_film": "O at 1.79, 1.82, 1.83 and 1.83 Å; nearest metal Ga at 2.77 Å", "moved_from_there_Å": 0.15, "in_the_perfect_film_in_r²SCAN": {"C_Q_MHz": 14.2, "η": 0.95}, "C_Q_MHz": {"r²SCAN": -25.9, "LAK": -25.9, "HSE06": -27.5}, "η": {"r²SCAN": 0.39, "LAK": 0.39, "HSE06": 0.35}}], "other_atoms_within_4_Å": {"columns": "the atom (and its neighbours), its distance from the defect in Å, C_Q in MHz in the perfect film in r²SCAN, the same here in r²SCAN, LAK and HSE06, and η here in r²SCAN", "rows": ["Ga 8 (3 O and 1 H, was 4 O) 1.67 -24.7 27.1 27.0 28.5 0.60", "O 157 (Ga2Zn, was Ga3Zn) 1.91 -1.34 5.61 5.36 5.74 0.54", "Ga 20 (4 O, was 5 O) 2.20 -17.2 24.6 24.7 25.5 0.63", "O 85 (Ga2Zn) 2.57 4.12 4.08 3.85 4.24 0.29", "O 74 (Ga4, was Ga3) 2.63 4.88 2.93 2.75 3.06 0.51", "O 88 (Ga3) 2.79 4.39 4.89 4.49 5.13 0.27", "O 82 (GaZn2) 2.83 4.34 4.72 4.34 4.94 0.82", "O 117 (Ga3) 2.83 5.67 6.24 5.82 6.47 0.17", "O 153 (Ga2Zn) 2.85 5.12 4.98 4.60 5.18 0.64", "Ga 4 (4 O) 3.04 11.9 19.9 19.9 20.8 0.18", "O 119 (Ga3) 3.13 5.24 5.72 5.35 5.94 0.76", "Zn 71 (4 O) 3.17 21.6 43.9 44.7 44.2 0.08", "O 104 (Ga2) 3.23 -5.08 -5.28 -4.94 -5.48 0.86", "O 127 (Ga2Zn) 3.27 4.42 4.16 3.79 4.36 0.39", "Ga 51 (4 O) 3.49 24.4 -15.3 -15.3 -15.8 0.58", "Ga 27 (4 O) 3.52 -20.5 -24.6 -24.6 -25.9 0.52", "Ga 41 (4 O) 3.54 30.4 -19.1 -18.8 -19.9 0.61", "O 123 (Ga4, was Ga3) 3.70 4.11 3.29 3.12 3.42 0.28", "O 137 (Ga2Zn) 3.75 5.61 5.22 4.87 5.39 0.25", "Ga 23 (5 O) 3.82 -17.3 28.2 28.3 28.9 0.26", "Ga 35 (4 O) 3.87 20.5 23.6 23.7 24.2 0.58", "O 107 (Ga3) 3.94 4.59 4.88 4.56 5.07 0.33", "Zn 61 (3 O, was 4 O) 3.97 44.0 45.3 45.9 46.0 0.70", "Ga 15 (5 O, was 4 O) 3.99 -20.9 -15.0 -15.1 -15.5 0.96"]}, "run_times": ["r²SCAN ground state, with core levels and field gradients, in VASP, 2 runs (174 atoms): 351 to 493 s each on 16 vCPUs (AMD EPYC, Intel Xeon).", "LAK ground state, with core levels and field gradients, in VASP (174 atoms): 586 s on 16 vCPUs (Intel Xeon).", "HSE06 ground state, with core levels and field gradients, in VASP (174 atoms): 4,430 s on 16 vCPUs (AMD EPYC)."]}